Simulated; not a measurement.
{"formula": "YMnTeO6", "space_group": "C2/c", "property": "lattice thermal conductivity", "of": {"temperature_K": 600}, "method": {"name": "the phonons' Boltzmann equation with three-phonon, four-phonon and isotope scattering but none by spins, and wave-like tunnelling between branches, on forces from r²SCAN+U", "program": "The DFT code, phono3py 4.13 and FourPhonon 1.3, with our own scripts for the force constants", "known_error": "In our test of r²SCAN near 300 K on 44 crystals that are bonded in three dimensions, it lay typically 13% above single crystals' measured values and 50% above polycrystals', and one in ten was off by a factor of 2. None of those was a metal or a magnet, or held hydrogen."}, "notes": ["The crystal is taken as perfectly ordered, and any mixing of its elements on one kind of site, as in a solid solution, would usually lower the conductivity, and greatly if their masses differ widely.", "The conductivity is a mean over directions, for the perfect lattice as it is at 0 K, whether or not that survives to this temperature.", "The force constants were fitted to the forces in 40 randomly displaced supercells, with Born charges found by perturbation theory with PBEsol+U, on the crystal as relaxed in that, with a U of 3.9 eV on Mn.", "The forces are those of the antiferromagnetic state that was calculated, at 0 K. Heat that the spins carry is left out, and so is their scattering of phonons. That scattering would lower the lattice's part, above all where the spins are disordered. In our test at 300 K, MnF₂, MnO and MnTe, and NiO and Fe₂O₃ with a U, came out at 0.7 to 1.4 times their measured conductivities, but Cr₂O₃ at 3.4 times.", "The strongest bonds set the cubic forces' share, which says little of a loosely held atom.", "The carriers' medians are weighted by the heat that each mode carries, and that of the free path needn't be the product of the other two. These medians follow whichever modes still carry the heat, so more scattering can raise them.", "Branches are counted from the lowest at each wavevector.", "The phonons' mesh has 350 wavevectors, and a listed mode's share of the heat is that of all its equivalent wavevectors together. The modes nearest Γ also stand for the longer waves that the mesh misses, so their shares, and those of the lowest frequencies, depend on the mesh.", "Tunnelling between branches is in the conductivity, and is left out of the shares of the heat and of the medians.", "The heat capacity and the diffusivity too are the vibrations' alone.", "Wavevectors q are in the reciprocal axes of the conventional cell. After ≡ comes the shortest equivalent one.", "The values leave out spin–orbit coupling.", "The remaining notes are on the crystal's structure and ground state.", "In our tests on oxides, the gap in r²SCAN with a U missed measured ones by 0.5 eV on average, and was about as often too wide as too narrow.", "r²SCAN+U can choose the wrong magnetic order, or give one to a crystal that really has none.", "With a U, an order of the d orbitals can distort a crystal far more than it really does."], "structure": {"cell": {"a": 5.283, "b": 8.736, "c": 9.715, "beta": 91.46}, "sites": [["Y", "4a", 0, 0, 0], ["Mn", "4e", 0, 0.3294, 0.25], ["Te", "4e", 0, 0.6665, 0.25], ["O", "8f", 0.1361, 0.4978, 0.3592], ["O", "8f", 0.1565, 0.1881, 0.8679], ["O", "8f", 0.1889, 0.1737, 0.3541]], "relaxed_in": "r²SCAN+U (U = 1.7 eV on Mn)", "starting_structure": "a calculated one from the Open Quantum Materials Database"}, "values": {"conductivity_W_per_m_K": 4.1, "conductivity_by_axis_W_per_m_K": {"a": 4.2, "b": 4.5, "c": 3.5}, "principal_conductivities_W_per_m_K": [3.4, 4.3, 4.5], "isotopically_pure_conductivity_W_per_m_K": 4.1, "conductivity_in_100_nm_grains_W_per_m_K": 3.3, "conductivity_by_axis_within_one_100_nm_grain_W_per_m_K": {"a": 3.5, "b": 3.6, "c": 2.8}, "frequency_below_which_heat_is_carried_in_100_nm_grains_cm-1": {"50%": 85, "90%": 248}, "percent_of_heat_by_the_lowest_three_branches_in_100_nm_grains": 59, "lattice_thermal_diffusivity_mm2_per_s": 1.3, "isochoric_heat_capacity_MJ_per_m3_K": 3.06, "heat_carriers": {"median_free_path_nm": 15, "median_speed_km_per_s": 3.2, "median_lifetime_ps": 4.3, "percent_of_heat_capacity_that_carries_half_the_heat": 1.0}, "frequency_below_which_heat_is_carried_cm-1": {"50%": 75, "90%": 204}, "percent_of_heat_by_frequency_cm-1": {"0 to 50": 23, "50 to 100": 45, "100 to 150": 17, "150 to 200": 4, "200 to 250": 2, "250 to 300": 1, "300 to 350": 2, "over 350": 5}, "percent_of_heat_by_branch": {"1": 22, "2": 20, "3": 24, "4": 7, "5": 7, "6": 4, "7 to 54": 17}, "modes_that_carry_the_most_heat": [{"branch": 3, "at": "q = (0, 1/5, 0)", "equivalent_wavevectors": 2, "frequency_cm-1": 56, "speed_km_per_s": 7.1, "lifetime_ps": 15, "percent_of_heat": 4.2}, {"branch": 3, "at": "q = (0, 0, 1/5)", "equivalent_wavevectors": 2, "frequency_cm-1": 40, "speed_km_per_s": 5.7, "lifetime_ps": 24, "percent_of_heat": 3.5}, {"branch": 3, "at": "q = (1/7, 0, 0)", "equivalent_wavevectors": 2, "frequency_cm-1": 61, "speed_km_per_s": 6.6, "lifetime_ps": 9.2, "percent_of_heat": 2.6}, {"branch": 1, "at": "q = (0, 1/5, 1/5)", "equivalent_wavevectors": 4, "frequency_cm-1": 34, "speed_km_per_s": 3.5, "lifetime_ps": 23, "percent_of_heat": 2.5}, {"branch": 3, "at": "q = (0, 1/5, 1/5)", "equivalent_wavevectors": 4, "frequency_cm-1": 69, "speed_km_per_s": 6.4, "lifetime_ps": 6.3, "percent_of_heat": 2.3}, {"branch": 3, "at": "q = (1/7, 1/5, 0)", "equivalent_wavevectors": 4, "frequency_cm-1": 79, "speed_km_per_s": 6.3, "lifetime_ps": 5.6, "percent_of_heat": 2.2}, {"branch": 2, "at": "q = (0, 1/5, 1/5)", "equivalent_wavevectors": 4, "frequency_cm-1": 36, "speed_km_per_s": 4.1, "lifetime_ps": 11, "percent_of_heat": 1.6}, {"branch": 1, "at": "q = (1/7, 1/5, 0)", "equivalent_wavevectors": 4, "frequency_cm-1": 40, "speed_km_per_s": 3.4, "lifetime_ps": 14, "percent_of_heat": 1.6}], "heat_capacity_weighted_anharmonic_linewidth_percent_of_frequency": 3.0, "cubic_forces_at_classical_thermal_displacements_percent_of_harmonic": 19, "four_phonon_percent_of_heat_carrying_phonons_scattering": 6, "tunnelling_percent_of_conductivity": 14}, "ground_state": {"method": "r²SCAN+U", "program": "dft", "energy_above_hull_meV_per_atom": 0, "magnetic_order": "antiferromagnetic"}, "notes_on_the_results": {"notes": ["The direction of the lowest principal value lies 16° from c.", "The conductivity would be 5% higher without four-phonon scattering, and 1% higher in the relaxation-time approximation.", "Our own correction for the longest sound waves, which phono3py's mesh samples poorly, gives 12% of the conductivity.", "The grains' walls are taken to scatter every phonon. The conductivity in grains includes 0.56 W/(m K) of tunnelling, which was calculated again with the walls' scattering added to the modes' widths. The values by axis within one grain include tunnelling.", "Tunnelling isn't calculated again for the mean values without four-phonon scattering and with one isotope of each element, but is held at 0.56 W/(m K).", "By the fitted force constants, the lowest optical mode at Γ is 103 cm⁻¹, moving the atoms mostly along a, with 48% of its kinetic energy on Te, 28% on O and 24% on Mn; and the lowest mode of the waves that double the cell, at the zone-boundary point q = (1, 0, 0) ≡ (0, 1, 0), is 53 cm⁻¹, with 42% of its kinetic energy on Y, 32% on Te, 15% on O and 10% on Mn. A mode can be low because its atoms are heavy, so these shares needn't show which atom is held most loosely.", "A separate calculation of its harmonic spectrum, by frozen waves, found no imaginary mode at its own wavevectors.", "The remaining notes are on the crystal's structure and ground state.", "The crystal's relaxation began in space group P-31c with 18 atoms in the primitive cell, and didn't keep that symmetry."]}, "run_times": {"this_property": ["Drawing of randomly displaced supercells: 3 s on 4 vCPUs (AMD EPYC).", "r²SCAN+U single point, 44 runs (spin-polarised): from 52 s (108 atoms, 6 k-points) to 5.4 min (180 atoms, 9 k-points) on 16 vCPUs (AMD EPYC), summing to 80 min.", "PBEsol+U single point, 2 runs (36 atoms, 24 k-points, spin-polarised): 27 to 36 s each on 4 vCPUs (AMD EPYC).", "PBEsol+U single point (36 atoms, 90 k-points, spin-polarised): 27 s on 16 vCPUs (AMD EPYC).", "PBEsol+U search for the lowest filling of the orbitals (36 atoms, 6 k-points, spin-polarised, light settings): 12 s on 4 vCPUs (AMD EPYC).", "PBEsol+U relaxation (36 atoms, 24 k-points, spin-polarised, 7 steps): 32 s on 16 vCPUs (AMD EPYC).", "PBEsol+U single point with band energies, 3 runs (36 atoms, 90 k-points, spin-polarised): from 42 s (bands at 34 k-points) to 54 s (bands at 47 k-points) on 16 vCPUs (AMD EPYC), summing to 2.4 min.", "PBEsol+U DFPT permittivity and Born charges with their ground state (36 atoms, 45 k-points, further k-points of its own for the field's response, spin-polarised): 2.9 min on 16 vCPUs (AMD EPYC).", "phono3py and FourPhonon, phonon Boltzmann transport with three-phonon scattering and randomly sampled four-phonon processes, after a fit of force constants to given forces (18 atoms, 350 three-phonon q-points): 5.0 min on 16 vCPUs (Intel Xeon).", "Together these used 24 vCPU-hours."]}}